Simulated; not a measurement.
{"formula": "CeO2", "space_group": "Fm-3m", "property": "point defect", "of": {"defect": "interstitial Fe"}, "method": {"name": "HSE06 supercell at one k-point, with the atoms relaxed from where r²SCAN left them after a search in PBEsol, and corrected for its size, with r²SCAN's changes of energy in a larger supercell of 117 atoms", "program": "VASP 6.6.1, with our DFT code for the band gap and the permittivities, and pydefect 0.10.1 for the correction", "known_error": "Twelve levels of V to Ni in five semiconductors, none an oxide or halide, lay 0.2 eV too near the valence band on average and up to 0.75; those tests had no larger supercell and no relaxation in the hybrid. This method failed a later check on impurities of many sorts, though it would have passed without the cases in Ge. It missed 11 of 52 measured levels, and we allowed at most a fifth. With each missed one put at a band edge, it was off by 17% of the gap on average, and a guess of mid-gap by 24%. That leaves out 54 more, which it hadn't settled or hadn't been run for. Of the 33 in hosts other than Ge it missed 2, and was off by 9%, against that guess's 24%."}, "notes": ["Only its likeliest places were calculated, so a lower one may have been missed.", "The remaining notes are on the crystal's structure and ground state.", "The gap in r²SCAN is typically 20 to 30% too narrow, by our tests."], "caution": "Some of these results are doubtful; see the notes after them.", "structure": {"cell": {"a": 5.438}, "sites": [["Ce", "4a", 0, 0, 0], ["O", "8c", 0.25, 0.25, 0.25]], "relaxed_in": "r²SCAN", "starting_structure": "a measured one from the Crystallography Open Database"}, "values": {"stable_charges": null, "transition_levels": null}, "ground_state": {"method": "r²SCAN", "program": "our DFT code", "energy_above_hull_meV_per_atom": 0, "magnetic_order": "none"}, "notes_on_the_results": {"notes": ["Charges from +4 to 0 were calculated, in a supercell of 60 atoms whose images lie 10.2 Å apart. There, at one mean-value k-point, away from Γ, VASP relaxed 23 defect structures with PBEsol, and then, with r²SCAN, the best at each charge that the defect held. A relaxation stops, often at its first step in the second functional, once it is predicted to gain under 4 meV more in the first or 8 meV in the second, and that gain is counted. One that runs out of steps may have up to 50 meV left. The size correction (after Kumagai and Oba) uses a static permittivity of 29.", "VASP then relaxed the perfect cell and five of the defect's structures in HSE06, on the same lattice. The perfect cell's atoms hardly moved. The valence-band top is the perfect cell's highest level, moved by r²SCAN's step from its k-point to the true top, and the gap of 3.5 eV is HSE06's by our DFT code.", "With r²SCAN, VASP also relaxed the states that are stable or nearly so in a larger supercell, of 117 atoms whose images lie 12.8 Å apart, and corrected them likewise. That changed their energies by +0.14 eV at +4, +0.09 eV at +3, +0.04 eV at +2 and −0.01 eV at +1. HSE06 wasn't run in that cell, and its energies at those charges are given the same changes.", "Its levels in HSE06 aren't settled, since not every run finished soundly.", "Counting from the valence-band top, the study from r²SCAN's energies, in the same gap, has (+4/+3) at 0.91 eV; (+3/+2) at 1.43 eV; (+2/+1) at 1.92 eV; (+1/0) not settled.", "These further numbers aren't settled. By HSE06's own states, at +4, +3, +2 and +1, (+4/+3) lies 0.97 eV above the valence-band top, (+3/+2) lies 1.16 eV above the valence-band top and (+2/+1) lies 1.06 eV below the conduction-band bottom.", "This defect has settled charges or levels only in r²SCAN, so no other functional confirms them.", "Across a series of dopants between the atoms in this crystal, r²SCAN, HSE06 and DD-RSH-CAM mostly agree on the trend of the levels that all three give as values. Among 6 dopants, 20 pairs of those levels have the same charges and lie at least 5% of the gap apart in some functional, and all three put 16 of these pairs in the same order. That leaves out any level that one of them doesn't settle, on which they may agree less."]}, "run_times": {"this_property": ["Our DFT code, r²SCAN single point (3 atoms, 6×6×6 k-mesh): 2 s on 4 vCPUs (AMD EPYC).", "Our DFT code, HSE06 single point with band energies (3 atoms, 6×6×6 k-mesh, bands at 4 k-points): 15 s on 16 vCPUs (AMD EPYC).", "Our DFT code, r²SCAN single point with band energies (3 atoms, 432 k-points, bands at 4 k-points): 3 s on 4 vCPUs (AMD EPYC).", "Our DFT code, r²SCAN DFPT Γ-point phonons, permittivity and Born charges with their ground state (3 atoms, 7×7×7 k-mesh, 8×8×8 k-mesh for the field's response in a reduced basis, 12×12×12 k-mesh for the sum of the electric susceptibility): 41 s on 4 vCPUs (AMD EPYC).", "pydefect, finite-size charge corrections, 36 runs: 2 to 3 s each on 4 vCPUs, summing to 81 s.", "Its runs, timed or not, include those on the perfect crystal, and the semilocal search for the defect's structures."]}}